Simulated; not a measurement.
{"formula": "Bi2In3O8", "space_group": "C2/m", "property": "plasma frequency and Fermi velocity", "method": {"name": "r²SCAN", "program": "The DFT code and BoltzTraP2 26.3.1", "known_error": "In our tests on 28 metals, its plasma frequencies missed the measured ones by 13% in the median and were mostly too high, most of all in the magnets Fe and FeSn, at 1.7 and 2.6 times the measured."}, "notes": ["BoltzTraP2 interpolated the bands from 304 irreducible k-points. The sums over the Fermi surface are at 300 K, without spin–orbit coupling. The plasma frequency is Drude's, unscreened. All electrons are taken to have one mean free path λ, which isn't calculated. Correlations that make electrons heavier are left out.", "These are the figures of the magnetic order that is given, and can change much with that order.", "The remaining notes are on the crystal's structure and ground state.", "Without a U, r²SCAN can turn an insulating oxide or halide with moments into a metal.", "r²SCAN can give a metal moments that are too large, or that the real one lacks, and can choose the wrong order."], "caution": "The crystal's structure or ground state is in some doubt; see the notes after the results.", "structure": {"cell": {"a": 11.556, "b": 6.495, "c": 5.45, "beta": 112.24}, "sites": [["Bi", "4i", 0.2865, 0, 0.835], ["In", "2a", 0, 0, 0], ["In", "4h", 0, 0.259, 0.5], ["O", "4i", 0.1056, 0, 0.4276], ["O", "4i", 0.396, 0, 0.5878], ["O", "8j", 0.1193, 0.2273, 0.9176]], "relaxed_in": "r²SCAN", "starting_structure": "a calculated one from the Alexandria database"}, "values": {"plasma_frequency_eV": 1.5, "rms_fermi_velocity_1e5_m_per_s": 1.96, "resistivity_times_mean_free_path_1e-16_ohm_m2": 45.2, "lowest_plasma_frequency_eV": 1.27, "highest_plasma_frequency_eV": 1.79, "resistivity_times_mean_free_path_along_best_axis_1e-16_ohm_m2": 33.3, "resistivity_times_mean_free_path_along_worst_axis_1e-16_ohm_m2": 60.2, "spin_polarisation_of_current_percent": -43}, "ground_state": {"method": "r²SCAN", "program": "dft", "energy_above_hull_meV_per_atom": 101, "magnetic_order": "ferromagnetic", "kind_of_order_is_decided_in_this_method": false}, "notes_on_the_results": {"notes": ["The plasma frequency is 1.79 eV at 26° from [101], 1.39 at 15° from [10−1] and 1.27 along b, with a root mean square of 1.50.", "The resistivity times λ is 33.3 × 10⁻¹⁶ Ω m² at 23° from [101], 50.6 at 18° from [10−1] and 60.2 along b, with a harmonic mean of 45.2.", "The mean plasma frequency is 0.80 eV for the majority spin and 1.27 eV for the minority spin, which add in squares. In these sums the two spins have 0.13 and 0.19 states per eV and atom, with root-mean-square velocities of 1.63 and 2.16 × 10⁵ m/s. With one relaxation time, the current's spin polarisation is 43%, in favour of the minority spin.", "The remaining notes are on the crystal's structure and ground state.", "The magnetic order is undecided, since no order with opposed spins was tried.", "By the formula's charges, its Bi has a partly filled s shell, so in the real crystal those ions may split into two valences, and have no moments. In our tests the lowest forms of BaBiO₃, SrBiO₃ and BiO₂ had two Bi sites and no moments."]}, "run_times": {"this_property": ["r²SCAN single point with band energies, 3 runs (13 atoms, 512 k-points, spin-polarised): from 30 s (bands at 116 k-points) to 41 s (bands at 320 k-points) on 16 vCPUs (AMD EPYC), summing to 1.8 min.", "BoltzTraP2, band interpolation and Boltzmann transport, 2 runs (13 atoms, 4 bands): 3 s (116 irreducible k-points) and 3 s (304 irreducible k-points) on 4 vCPUs (AMD EPYC).", "Together these used 29 vCPU-minutes."]}}